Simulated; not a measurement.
{"formula": "MgMoO4", "space_group": "Cmcm", "property": "band gap", "method": {"name": "HSE06, without phonons or spin–orbit coupling, but for the values that name the coupling", "program": "dft"}, "notes": ["Coordinates of k are in the reciprocal axes of the conventional cell."], "caution": "The crystal's structure or ground state is in some doubt; see the notes after the results.", "values": {"band_gap_eV": 5.43, "gap_type": "indirect", "valence_top_at": "zone-boundary point k = (0, 1, 0)", "conduction_bottom_at": "Γ", "least_direct_gap_eV": 5.48, "least_direct_gap_at": "zone-boundary point k = (0, 1, 0)", "band_gap_with_spin_orbit_eV": 5.43}, "measured": ["Measured on MgMoO4 (C2/m): band gap 4.97 eV (single crystal, optical absorption edge).", "Measured on MgMoO4 (C2/m): optical gap 4.97 eV (the energy at which the edge's Urbach tails converge, from 100 to 500 K, by optical absorption, on a single crystal)."], "structure": {"cell": {"a": 5.738, "b": 8.616, "c": 6.351}, "sites": [["Mg", "4a", 0, 0, 0], ["Mo", "4c", 0, 0.3562, 0.25], ["O", "8f", 0, 0.2376, 0.0296], ["O", "8g", 0.2421, 0.9763, 0.25]], "relaxed_in": "r²SCAN", "starting_structure": "a calculated one from the Open Quantum Materials Database"}, "ground_state": {"method": "r²SCAN", "program": "dft", "energy_above_hull_meV_per_atom": 8, "band_gap_eV": 4.33, "magnetic_order": "none"}, "notes_on_the_results": {"notes": ["Spin–orbit coupling doesn't change the gap in r²SCAN on this structure, and so is taken not to change HSE06's.", "The remaining notes are on the crystal's structure and ground state.", "The crystal lies 8 meV per atom above another structure of this formula, a measured one (COD 2300504) in space group C2/m."], "on_the_method": {"known_error": "In our tests on 35 oxides of early transition metals to which it gave over 4 eV, HSE06's gap was always wider than the measured one, mostly an edge of absorption, by 1.0 eV on average."}}, "run_times": {"this_property": ["HSE06 single point with band energies (12 atoms, 45 k-points, bands at 6 k-points): 11 s on 16 vCPUs (AMD EPYC).", "r²SCAN+SOC single point with band energies (12 atoms, 60 k-points, with a search for the band edges over many further k-points): 10 s on 16 vCPUs (AMD EPYC).", "Together these used 5.6 vCPU-minutes.", "Of these, the runs added for a study of the band edges with spin–orbit coupling (methods run: r²SCAN+SOC) used 2.7 vCPU-minutes.", "A calculation may also rest on runs that weren't added for it."]}}